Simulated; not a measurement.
{"what": "Modifying a surface, as before an etch: added N, on bare Al(111)", "coverage": "4 N atoms in the cell, which is 4.8 per nm², or 1/3 for each (1×1) cell of the unreconstructed face", "series": "The coverage changes, through 1, 3, 4, 6, 9 and 12 in the cell.", "method": "Plane-wave PAW DFT in our DFT code, with a smooth cutoff centred on 570 eV, a shifted 4×4 mesh, a dipole correction, and Gaussian smearing of 0.2 eV, extrapolated to zero. Slabs and gases were relaxed in r²SCAN+rVV10. RPBE and rev-vdW-DF2 are single points on the r²SCAN+rVV10 structures and lattice, and of those only rev-vdW-DF2 has dispersion. The cell keeps the untreated lattice, so a modified layer can be strained. Energies have no zero-point, thermal or spin–orbit terms, and none is a barrier. Each slab's energy had a search for lower electronic states, spin-polarised ones included. Each gas is the lowest of a few shapes, in each functional's own lowest spin, which needn't be the measured ground state.", "starting_surface": "Al₆₀, over 82.7 Å². The slab was cut from the bulk crystal, with 5 atomic layers. The lowest 2 are held at the bulk's places.", "search": "Basin hopping with short anneals, on the learned potentials PET-MAD-XS and PET-MAD-S (1.6), which have no spin, tried 6,808 structures, with the added atoms on the surface, in its bonds and beneath it. From the lowest, 400 more were tried on another learned potential. The lowest structures with other added elements were also tried here, first on a learned potential. The surface's own atoms could move, but none was added or lost. A structure didn't count if a molecule had come off, if two like added atoms had bonded, if one lay among the held atoms, or if it stood over 6 Å above the starting top. DFT calculated 20 of them and relaxed 6, with PET-MAD-S choosing the optimiser's steps. DFT ranked them without spin, apart from the few that had a search for lower states. The lowest in this cell needn't be the real surface's form, nor one that it can reach.", "known_errors": "This kind's check against measurements passed for structures, and missed for energies and levels. In r²SCAN+rVV10, 25 bond lengths of adatoms on metals, Si and Ge were off by a mean 1.3% (0.03 Å), and the commonest site was right in all 30 layers, though for I on Ni(100) the lowest structure was a rebuilt one, and not the measured overlayer. It overbound H, O, Cl and I on metals by a mean 12% of the bond to the free atom (0.41 eV in 14 cases, against a mark of 8%), and by 28% in the four with a halogen. On those 14, rev-vdW-DF2 erred by 12% and RPBE by 5%. They take the lowest calculated coverage, which can be below the measured one. In r²SCAN+rVV10, eight changes of a work function, ionisation energy or electron affinity were off by a mean 38% (0.51 eV, against a mark of 25%), and 11 of 12 measured signs were right. The largest error was 87% (2.6 eV), for O on diamond, where the search found a rebuilt layer that the real surface needn't have. Against nine measured enthalpies of reactions among main-group gases, the bare electronic energies were off by a mean 2% (0.16 eV) in r²SCAN+rVV10, 8% in RPBE, 5% in rev-vdW-DF2 and 2% in HSE06. Against four of tungsten's fluorides, which also lack spin–orbit coupling, r²SCAN+rVV10 overbound by a mean 7% (0.9 eV). Removal energies haven't been checked against measurements, and aren't etch rates. They can jump by several eV between coverages, with how well the hole heals. Of about 1,600 whose remaining atoms another calculation also reached, a fifth were over 10% lower with the rest in its lowest known form. RPBE's removal energies can be far below the others'. In one test each on Si, TiN and HfO₂, relaxing the slabs in RPBE at its own volume raised them by 1, 5 and 19% (up to 0.65 eV), which closed under a fifth of that difference. A second search, twice as hard and from another seed, ended over 0.05 eV a cell above or below the first in 3 of 78 plain overlayers, and in 33 of 76 rebuilt layers. Those 33 differed by a median 3% of the mean reaction energy (0.04 eV), and four by over 10%. On the same structures and one k-point, VASP differed from our DFT code by a mean 0.7% in both 173 reaction energies (0.01 eV) and 100 removal energies (0.03 eV). Lower structures can still have been missed. A rebuilt layer's shift of levels depends on the structure that its search ended in, which all the methods share. In 76 such layers a second search moved it by a mean 22% (0.24 eV) in r²SCAN+rVV10, and by up to 2 eV, with a change of sign. It moved 78 plain overlayers' shifts by a mean 4%, and seven of those by 0.05 to 0.5 eV.", "lowest_structure_in_r²SCAN+rVV10": "Back bonds broken in the cell: 1. Added atoms that lie beneath a neighbour: 1.", "reaction_energies_eV (negative is downhill)": [{"reaction": "1/2 N₂(g) → N(surface)", "mean_from_the_starting_surface": {"r²SCAN+rVV10": -1.74, "RPBE": -0.98, "rev-vdW-DF2": -1.59}, "methods_on_its_sign": "they agree", "mean_from_3_to_4_in_the_cell": {"r²SCAN+rVV10": -1.84, "RPBE": -0.81, "rev-vdW-DF2": -1.69}}, {"reaction": "N(g) → N(surface)", "mean_from_the_starting_surface": {"r²SCAN+rVV10": -6.53, "RPBE": -6.04, "rev-vdW-DF2": -6.75}, "methods_on_its_sign": "they agree"}, {"reaction": "NH₃(g) → N(surface) + 3/2 H₂(g)", "mean_from_the_starting_surface": {"r²SCAN+rVV10": -0.74, "RPBE": -0.17, "rev-vdW-DF2": -0.75}, "methods_on_its_sign": "they agree"}], "taking_off_an_atom": {"about": "The energy to take one atom of the surface into the gas, alone or with ligands from within 5 Å. PET-MAD-S ranked up to 12 unlike atoms that have enough within that reach, mostly with only their own and the nearest others, and DFT relaxed what the easiest of those left behind. That had no further search, so each value is an upper bound on its reaction's energy in this cell. A lone atom was taken from a modified site. Bonds and moves are net changes, since a like atom can drop into the hole. Only these products were tried.", "from_this_surface": [{"leaves_as": "Al(g)", "its_unpaired_electrons_in_r²SCAN+rVV10": 1, "energy_eV": {"r²SCAN+rVV10": 4.5, "RPBE": 3.63, "rev-vdW-DF2": 3.95}, "methods_on_the_sign": "they agree", "bonds_cut": {"Al–Al": 8, "Al–N": 1}, "atoms_tried": 5, "largest_move_of_the_rest_Å": 0.29}], "from_the_starting_surface": [{"leaves_as": "Al(g)", "its_unpaired_electrons_in_r²SCAN+rVV10": 1, "energy_eV": {"r²SCAN+rVV10": 4.39, "RPBE": 3.73, "rev-vdW-DF2": 3.83}, "methods_on_the_sign": "they agree", "bonds_cut": {"Al–Al": 9}, "atoms_tried": 1, "largest_move_of_the_rest_Å": 0.04}]}, "the_modified_layer": {"about": "All in r²SCAN+rVV10, as means over each group. For the surface's own atoms, two numbers are the values before and after the modification. Bonds are judged by distance. A back bond joins two of the starting surface's atoms, other than H and terminal groups, and counts as broken once it's 25% longer or another atom has gone into it. ICOHP (more negative for a stronger covalent bond, and not a bond energy) and the bond order ICOBI come from our DFT code's own, still provisional projection, and compare only between bonds of the same elements. Bader's charges are left out where their basins are in doubt. Löwdin's depend on the projection, and show only trends.", "added_atoms": [{"atoms": "2 N, bonded to 3 Al", "height_over_those_Å": 0.6, "Bader_charge_e": -2.45, "Löwdin_charge_e": -1.01, "N–Al": {"length_Å": 1.798, "ICOHP_eV": -6.56, "ICOBI": 0.78}}, {"atoms": "1 N, bonded to 4 Al, with at least one of those over 0.6 Å above it", "height_over_those_Å": 0.28, "Bader_charge_e": -2.57, "Löwdin_charge_e": -1.02, "N–Al": {"length_Å": 1.884, "range_Å": [1.82, 2.01], "ICOHP_eV": -5.24, "ICOBI": 0.58}}, {"atoms": "1 N, bonded to 4 Al", "height_over_those_Å": 0.22, "Bader_charge_e": -2.6, "Löwdin_charge_e": -1.02, "N–Al": {"length_Å": 1.868, "range_Å": [1.82, 1.96], "ICOHP_eV": -5.34, "ICOBI": 0.57}}], "lowest_and_highest_added_atom_over_the_starting_top_Å": [-0.23, 0.87], "mean_distance_to_the_nearest_like_added_atom_Å": {"N": 3.03}, "the_surface's_atoms": [{"atoms": "7 Al, bonded to 1 N of the added atoms", "rise_Å": 0.06, "change_of_Löwdin_charge_e": 0.31, "back_bonds_an_atom": {"before": 9.9, "kept": 9.9}, "kept_back_bonds": {"to": "Al", "length_Å": [2.833, 2.868], "ICOHP_eV": [-1.86, -1.59], "ICOBI": [0.279, 0.218]}}, {"atoms": "2 Al, bonded to 2 N of the added atoms", "rise_Å": 0.16, "Bader_charge_e": [0.01, 1.61], "change_of_Löwdin_charge_e": 0.67, "back_bonds_an_atom": {"before": 9.0, "kept": 8.0, "broken": 1.0}, "kept_back_bonds": {"to": "Al", "length_Å": [2.835, 2.888], "ICOHP_eV": [-1.94, -1.37], "ICOBI": [0.3, 0.172]}}, {"atoms": "1 Al, bonded to 3 N of the added atoms", "rise_Å": 0.67, "Bader_charge_e": [0.01, 2.45], "change_of_Löwdin_charge_e": 1.12, "back_bonds_an_atom": {"before": 9.0, "kept": 9.0}, "kept_back_bonds": {"to": "Al", "length_Å": [2.833, 3.192], "ICOHP_eV": [-1.97, -0.38], "ICOBI": [0.305, 0.031]}}], "broken_back_bonds_in_the_cell": 1}, "levels_eV": {"work_function_before_and_after": {"r²SCAN+rVV10": [4.19, 4.08], "RPBE": [4.02, 3.91], "rev-vdW-DF2": [4.24, 4.19]}, "its_change": {"r²SCAN+rVV10": -0.1, "RPBE": -0.11, "rev-vdW-DF2": -0.05}}, "other_structures": {"others_that_r²SCAN+rVV10_relaxed_to_within_0.01_to_0.2_eV_a_cell": 2, "some_with_other_sites_or_bonds (which needn't be the next lowest)": [{"r²SCAN+rVV10_energy_above_this_one_eV_a_cell": 0.18, "added_atoms": "3 N bonded to 4 Al; 1 N bonded to 3 Al. Broken bonds of the surface's own: 2."}, {"r²SCAN+rVV10_energy_above_this_one_eV_a_cell": 0.28, "added_atoms": "2 N bonded to 3 Al, in an hcp hollow; 2 N bonded to 4 Al. Broken bonds of the surface's own: 0."}]}, "structure": {"about": "Relaxed in r²SCAN+rVV10, in Cartesian Å, and without its 36 deepest atoms.", "cell": [[9.77, 0.0, 0.0], [-4.885, 8.461, 0.0], [0.0, 0.0, 29.0]], "added": ["N 3.27 8.28 12.16", "N -1.61 3.01 12.16", "N 0.78 1.41 11.19", "N 5.83 1.41 11.06"], "others": ["Al 8.90 1.41 11.96", "Al 1.60 8.19 11.46", "Al 6.50 3.09 11.44", "Al -0.76 6.96 11.38", "Al 4.03 1.39 11.38", "Al 4.12 4.31 11.36", "Al 4.06 6.91 11.27", "Al -0.80 4.36 11.27", "Al 1.88 2.90 11.27", "Al -3.01 8.38 11.27", "Al -3.30 5.80 11.26", "Al 1.59 5.48 11.25", "Al 0.71 1.41 9.18", "Al 5.76 1.40 9.11", "Al 0.82 7.03 8.95", "Al 5.71 4.25 8.95", "Al -1.62 5.66 8.92", "Al 3.26 5.62 8.92", "Al -1.61 8.45 8.92", "Al -4.07 7.07 8.92", "Al 3.27 2.81 8.92", "Al 0.82 4.21 8.92", "Al 3.24 8.42 8.81", "Al -1.64 2.86 8.81"]}, "run_times": ["r²SCAN+rVV10 relaxation of the starting surface in our DFT code, with other functionals' single points (60 atoms): 284 s on 16 vCPUs (AMD EPYC).", "r²SCAN+rVV10 relaxations of a gas in our DFT code, with other functionals' single points, 5 runs (1 to 4 atoms): 29 to 1,029 s each on 8 vCPUs (AMD EPYC, Intel Xeon).", "relaxations with the treatment undone, on the learned potential PET-MAD-S (1.6): 17 s on 32 vCPUs (Intel Xeon).", "r²SCAN+rVV10 relaxations of the surfaces that products leave behind, in our DFT code, with other functionals' single points, 2 runs (59 to 63 atoms): 225 to 729 s each on 32 vCPUs (Intel Xeon).", "basin hopping on the learned potentials PET-MAD-XS and PET-MAD-S (1.6), 2 runs (64 atoms): 506 to 685 s each on 16 vCPUs (AMD EPYC).", "random changes to structures, with no calculation, 2 runs: 6 s each on 4 vCPUs (AMD EPYC).", "relaxations with a learned potential, and not DFT, 3 runs (64 atoms): 1 to 22 s each on one shared H100.", "r²SCAN+rVV10 relaxations of a coverage's candidates in our DFT code, with other functionals' single points (64 atoms): 894 s on 32 vCPUs (AMD EPYC)."]}